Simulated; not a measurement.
{"formula": "ScNiCu2", "space_group": "I-4m2", "property": "orbital make-up of the electronic states", "method": {"name": "r²SCAN, with Löwdin's projections of the states", "program": "our DFT code", "known_error": "In our tests on 61 crystals, our DFT code and VASP agreed within 0.05 eV on a centre and 1 point on a share nine times in ten, but another choice of orbitals often changes a share by 10 to 60% of itself, and typically moves a centre by 0.1 eV, or by 0.3 for an early metal's d and 0.7 for a metal's p."}, "notes": ["Our DFT code projects the states on free atoms' orbitals, made orthogonal by Löwdin's method, and our own script averages over energy, so counts and shares are approximate.", "A shell's centre is the mean energy of the middle 80% of its filled states, over all its element's atoms, and its marks are the means around their 10% and 90% points. Its count includes its share of the bonds, so a formally empty shell has one too.", "Energies are from the Fermi level, and states are counted down to −12 eV, or −17 for Sc 3d. A shell may have gaps between its marks, so its centre is a mean and needn't be a level. Weight in a distant band can pull a mark far out, and the centre too.", "Densities of states are of both spins, and are converged to about 5%, except beside narrow peaks and in dips. Those at the Fermi level are averaged over about 0.1 eV, so beside a steep edge they take in its tail.", "The d shell of Sc is wide enough to take in part of the neighbours' states, so its weight in the filled states and at the Fermi level can be too high."], "caution": "Some of these results are doubtful; see the notes after them.", "values": {"filled_shells": {"Sc 3d": {"electrons_per_atom": 2.1, "centre_eV": -2.6, "lower_mark_eV": -4.9, "upper_mark_eV": -0.4}, "Ni 3d": {"electrons_per_atom": 8.9, "centre_eV": -1.78, "lower_mark_eV": -3.4, "upper_mark_eV": -1.1}, "Cu 3d": {"electrons_per_atom": 9.7, "centre_eV": -3.51, "lower_mark_eV": -4.4, "upper_mark_eV": -2.4}}, "states_at_the_fermi_level_per_eV_per_atom": 0.4, "mean_states_per_eV_per_atom_in_ranges_from_the_fermi_level": {"−1.5 to 0 eV": 0.84, "−0.3 to 0 eV": 0.39, "0 to 0.3 eV": 0.47, "0 to 1.5 eV": 0.5}, "shares_at_the_fermi_level_percent": {"Sc 3d": 34, "Ni 3d": 18, "Cu 3d": 7, "the rest": 40}, "states_at_the_fermi_level_per_eV_per_atom_of_its_element": {"Sc 3d": 0.55, "Ni 3d": 0.29, "Cu 3d": 0.059}}, "structure": {"cell": {"a": 3.737, "c": 7.596}, "sites": [["Sc", "2a", 0, 0, 0], ["Ni", "2c", 0, 0.5, 0.25], ["Cu", "2b", 0, 0, 0.5], ["Cu", "2d", 0, 0.5, 0.75]], "relaxed_in": "r²SCAN", "starting_structure": "a calculated one from the Alexandria database"}, "ground_state": {"method": "r²SCAN", "program": "our DFT code", "energy_above_hull_meV_per_atom": 88, "magnetic_order": "none"}, "notes_on_the_results": {"notes": ["Within 1.5 eV of the Fermi level the density of states, per eV and atom and averaged over about 0.1 eV, is highest (3.63) at the lower end of that range. Within 1.5 eV of the Fermi level it is lowest (0.34) at −0.50 eV.", "The rest of the states lies in shells that aren't named, such as most elements' outer s, or in no orbital, as between the atoms. At the Fermi level it is so large that the named shells are a poor description. Most metals' empty p shells aren't projected on, so their neighbours' counts and shares take in part of that weight.", "The remaining notes are on the crystal's structure and ground state.", "Another structure of this formula, one from Alexandria in space group I4/mmm, lies 30 meV per atom below the crystal."]}, "run_times": {"this_property": ["Our DFT code, r²SCAN single point with density of states (4 atoms, 11×11×11 k-mesh, 20×20×20 k-mesh for the density of states): 70 s on 4 vCPUs (Intel Xeon)."]}}